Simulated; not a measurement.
{"formula": "Pt5GaP", "space_group": "P4/mmm", "property": "core-level shift in X-ray photoemission", "of": {"line": "Ga 2p", "reference": "gallium, in space group 64"}, "method": {"name": "r²SCAN without spin–orbit coupling, with a core electron lifted to the Fermi level on one atom in a supercell of 28 atoms, and the valence electrons relaxed (ΔSCF). Our own script subtracts the reference crystal's result", "program": "VASP 6.6.1", "known_error": "In our tests on 43 lines of metals it missed the measured shifts by 0.3 eV on average, and Pd's and Pt's in intermetallics were about 0.6 too high."}, "notes": ["A positive shift is a higher binding energy than the reference's. The initial-state part is from the level's depth in the ground state, and the screening part is positive where the hole is screened less well than in the reference. Satellites, vibrations and surfaces are left out.", "The level's depth is from the crystal's own cell, and the screening part from two runs of the supercell with the same settings, with the hole and without. There the hole's atom is a species of its own, and the others may have softer PAW files.", "The reference was calculated at its measured structure."], "values": {"binding_energy_from_the_fermi_level_eV": 1117.18, "binding_energy_shift_eV": 0.78, "initial_state_part_eV": 0.26, "screening_part_eV": 0.52, "counted_from": "the Fermi level", "reference_counted_from": "the Fermi level"}, "structure": {"cell": {"a": 3.913, "c": 6.888}, "sites": [["Pt", "1a", 0, 0, 0], ["Pt", "4i", 0, 0.5, 0.2903], ["Ga", "1c", 0.5, 0.5, 0], ["P", "1b", 0, 0, 0.5]], "relaxed_in": "r²SCAN", "starting_structure": "a calculated one from the Materials Project"}, "ground_state": {"method": "r²SCAN", "program": "our DFT code", "energy_above_hull_meV_per_atom": 0, "magnetic_order": "none"}, "run_times": {"this_property": ["VASP, r²SCAN ground state with its core levels, 2 runs: 70 s (7 atoms, 810 k-points) and 2.0 min (4 atoms, 2,700 k-points) on 16 vCPUs (AMD EPYC).", "VASP, r²SCAN ΔSCF core-level binding energy from a ground state and a core-hole run, 2 runs: 2.7 min (32 atoms, 36 k-points) and 3.3 min (28 atoms, 75 k-points) on 16 vCPUs (AMD EPYC).", "Together these used 2.4 vCPU-hours.", "Its runs, timed or not, include those on its reference."]}}